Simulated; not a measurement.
{"material": "amorphous B₀.₆Nb₀.₄O₁.₉ on 4H-SiC", "family": "amorphous insulators on GaN and silicon carbide", "design": {"channel": "4H-SiC", "host": "B", "guest": "Nb", "share": 0.4, "nitrogen": 0}, "what": "one cell of amorphous B₀.₆Nb₀.₄O₁.₉", "formula": "Nb16B24O76", "method": "Quenched from the melt with the learned potential PET-MAD, which also gave the vibrations, and relaxed with its cell in r²SCAN (our DFT code). The gap with vibrations is from one snapshot, so its difference from the gap at rest is noisy. A gap is at Γ. It passes over one filled level for every 20 anions, and up to as many empty ones that are spread over fewer than ten atoms. The optical permittivity is from r²SCAN in VASP.", "check_against_measurements": {"summary": "Barriers for holes were compared with 18 photoemission values from three groups, mostly of simple oxides on GaN. A change of insulator within one group's values was 0.63 eV off, against 1.03 eV for predicting no change, but among the metal oxides alone it was hardly better than predicting no change. Barriers for electrons failed the same check (1.6 eV off, no better than no change), and oxynitrides, the interface's own dipole and the other properties are unchecked.", "properties": {"barrier for holes": {"bar": "missed, with an error in a change of 0.63 eV, where 0.5 was allowed and predicting no change gives 1.03", "least_change_taken_as_resolved": "0.65 eV"}}, "failed": {"barrier for electrons": "an error in a change of 1.63 eV, against a bar of 0.50 and 1.60 for predicting no change"}}, "known_limit": "Against 12 measured cases on GaN and SiC, ten of this method's conduction edges were within about 0.8 eV, as often high as low. MgO's was about 3 eV too low, and that of an oxide of Al and Ti 1.5 eV too high. So a change in the barrier for electrons between insulators was no better than predicting none.", "caveats": ["By our own rule, a cell is partly crystallised if its cations' strongest Bragg peak is over half a perfect crystal's. Glassy ones have 0.15 to 0.4 of it, and some lie between.", "The hybrid's gaps of these glasses can miss those of real films by about 2 eV either way. Silica's is 9.9 eV against a measured 8.9 (Afanas'ev and Stesmans, 2000), and MgO's barriers on GaN are 2.3 eV for holes and 0.1 for electrons, against a measured 1.2 and 2.8 (Supardan and colleagues, 2019)."], "quench_ps": 14.7, "partly_crystallised": false, "density_g_cm3": 2.74, "optical_permittivity_zz": 2.886, "gap_ev": {"r2scan": 3.607, "hse06": 4.673, "dielectric_dependent_pbe0": 6.343, "dielectric_dependent_pbe0_with_vibrations": 5.66}, "cations": {"B": {"anions_around": 3.125, "median_bond_angstrom": 1.374}, "Nb": {"anions_around": 5.75, "median_bond_angstrom": 1.951}}, "largest_force_left_ev_angstrom": 0.04, "structure_from_learned_potential": {"lattice_angstrom": [[12.102, 0.0, 0.0], [0.0, 12.102, 0.0], [0.0, 0.0, 12.102]], "sites_fractional": [["O", 0.2658, 0.9431, 0.3487], ["B", 0.2103, 0.55, 0.6864], ["O", 0.1627, 0.0813, 0.435], ["O", 0.6265, 0.9886, 0.4417], ["B", 0.6116, 0.8771, 0.0225], ["O", 0.2587, 0.1608, 0.8876], ["Nb", 0.6453, 0.6268, 0.0291], ["O", 0.3998, 0.0759, 0.6764], ["Nb", 0.5152, 0.0334, 0.5438], ["O", 0.0391, 0.2271, 0.4758], ["O", 0.1944, 0.271, 0.082], ["B", 0.6179, 0.5311, 0.3814], ["O", 0.9602, 0.197, 0.7596], ["Nb", 0.4959, 0.402, 0.1993], ["O", 0.8502, 0.7777, 0.2435], ["O", 0.7177, 0.5834, 0.3903], ["B", 0.7276, 0.0882, 0.6249], ["Nb", 0.3959, 0.2521, 0.4456], ["O", 0.0271, 0.793, 0.0883], ["Nb", 0.8566, 0.3032, 0.698], ["O", 0.9594, 0.9301, 0.2566], ["O", 0.5218, 0.1873, 0.5145], ["O", 0.3536, 0.8477, 0.183], ["O", 0.524, 0.5772, 0.4152], ["O", 0.9602, 0.4651, 0.4094], ["Nb", 0.902, 0.4532, 0.0927], ["O", 0.2238, 0.4553, 0.0067], ["O", 0.2768, 0.473, 0.6361], ["Nb", 0.7845, 0.627, 0.2533], ["O", 0.233, 0.2624, 0.4461], ["O", 0.015, 0.2889, 0.2724], ["Nb", 0.3515, 0.9123, 0.0434], ["O", 0.498, 0.8726, 0.0172], ["O", 0.2812, 0.7902, 0.4907], ["O", 0.3471, 0.5676, 0.915], ["O", 0.2103, 0.8394, 0.0161], ["O", 0.7856, 0.2955, 0.3398], ["B", 0.4748, 0.3907, 0.8519], ["Nb", 0.0107, 0.7327, 0.2428], ["O", 0.3616, 0.0829, 0.4448], ["O", 0.8498, 0.3269, 0.5491], ["B", 0.7834, 0.4705, 0.8744], ["B", 0.5659, 0.2357, 0.9382], ["O", 0.0567, 0.4018, 0.0859], ["B", 0.4564, 0.5768, 0.8831], ["B", 0.9884, 0.0288, 0.2102], ["Nb", 0.0162, 0.2133, 0.1361], ["O", 0.9738, 0.5934, 0.1888], ["O", 0.0502, 0.8299, 0.5992], ["O", 0.808, 0.9236, 0.3857], ["O", 0.9224, 0.6541, 0.3781], ["B", 0.3109, 0.4642, 0.9378], ["O", 0.5198, 0.6538, 0.9299], ["O", 0.8764, 0.3021, 0.098], ["Nb", 0.338, 0.1978, 0.0149], ["B", 0.3395, 0.4732, 0.5415], ["O", 0.6564, 0.314, 0.1831], ["O", 0.7992, 0.4545, 0.2294], ["O", 0.4795, 0.1653, 0.9566], ["O", 0.1273, 0.3284, 0.8203], ["B", 0.9731, 0.5748, 0.4395], ["B", 0.7417, 0.9848, 0.4505], ["O", 0.8786, 0.4577, 0.9387], ["B", 0.8361, 0.9035, 0.2738], ["B", 0.7073, 0.0154, 0.1336], ["O", 0.692, 0.1239, 0.1661], ["O", 0.2134, 0.6595, 0.6647], ["O", 0.4089, 0.3838, 0.5276], ["O", 0.3698, 0.371, 0.9006], ["O", 0.285, 0.8822, 0.6605], ["O", 0.6711, 0.7826, 0.0123], ["O", 0.6562, 0.2367, 0.0042], ["O", 0.1198, 0.7482, 0.3687], ["B", 0.1386, 0.7922, 0.0866], ["B", 0.1448, 0.1921, 0.4532], ["O", 0.7063, 0.5448, 0.905], ["O", 0.6224, 0.4281, 0.325], ["O", 0.1367, 0.5138, 0.7642], ["O", 0.4984, 0.4942, 0.8156], ["O", 0.4072, 0.4929, 0.2802], ["B", 0.6722, 0.2201, 0.1161], ["O", 0.7604, 0.1761, 0.6854], ["B", 0.2634, 0.0364, 0.4089], ["B", 0.1629, 0.3772, 0.0573], ["O", 0.6499, 0.6672, 0.1978], ["B", 0.0814, 0.416, 0.7626], ["O", 0.1761, 0.7379, 0.1837], ["B", 0.4117, 0.5733, 0.376], ["O", 0.6278, 0.0373, 0.6512], ["O", 0.0906, 0.074, 0.1895], ["O", 0.7718, 0.4045, 0.7833], ["O", 0.3428, 0.9471, 0.883], ["Nb", 0.1319, 0.7284, 0.5472], ["O", 0.0429, 0.5979, 0.5223], ["O", 0.908, 0.1042, 0.1769], ["Nb", 0.0901, 0.1778, 0.8384], ["O", 0.3323, 0.5516, 0.463], ["O", 0.4492, 0.276, 0.3093], ["O", 0.7615, 0.9426, 0.1953], ["O", 0.4416, 0.891, 0.5434], ["Nb", 0.927, 0.3177, 0.4057], ["O", 0.6547, 0.9801, 0.0394], ["O", 0.5564, 0.5029, 0.0939], ["B", 0.3394, 0.853, 0.5645], ["O", 0.5552, 0.3131, 0.8557], ["O", 0.0324, 0.1607, 0.9768], ["B", 0.7223, 0.3682, 0.2733], ["O", 0.143, 0.0598, 0.7459], ["O", 0.3759, 0.6795, 0.3272], ["O", 0.7863, 0.0487, 0.5357], ["Nb", 0.2761, 0.79, 0.3115], ["O", 0.798, 0.5878, 0.0855], ["O", 0.4126, 0.3154, 0.1026], ["Nb", 0.2922, 0.008, 0.7538], ["O", 0.9847, 0.4026, 0.71], ["O", 0.3302, 0.0621, 0.089]]}, "structure_after_r2scan": {"lattice_angstrom": [[12.143, 0.251, 0.247], [0.251, 12.04, -0.645], [0.247, -0.645, 12.325]], "sites_fractional": [["O", 0.2573, 0.9551, 0.3579], ["B", 0.1909, 0.5534, 0.676], ["O", 0.1696, 0.1219, 0.4325], ["O", 0.6249, 0.9946, 0.436], ["B", 0.6095, 0.8722, 0.0257], ["O", 0.2665, 0.1565, 0.8881], ["Nb", 0.6403, 0.623, 0.0454], ["O", 0.4026, 0.0704, 0.6819], ["Nb", 0.5088, 0.0431, 0.542], ["O", 0.063, 0.2907, 0.4695], ["O", 0.2081, 0.2666, 0.0943], ["B", 0.6072, 0.5575, 0.3832], ["O", 0.9635, 0.1883, 0.769], ["Nb", 0.5029, 0.3985, 0.2031], ["O", 0.8587, 0.7735, 0.2293], ["O", 0.7028, 0.6141, 0.3935], ["B", 0.7238, 0.0773, 0.6273], ["Nb", 0.4139, 0.267, 0.4393], ["O", 0.0344, 0.7655, 0.0772], ["Nb", 0.8614, 0.2811, 0.6999], ["O", 0.9613, 0.9316, 0.2404], ["O", 0.5163, 0.1992, 0.529], ["O", 0.347, 0.8552, 0.1804], ["O", 0.509, 0.6057, 0.4141], ["O", 0.9119, 0.4816, 0.438], ["Nb", 0.8979, 0.4426, 0.0964], ["O", 0.211, 0.4442, 0.0172], ["O", 0.2704, 0.4828, 0.6208], ["Nb", 0.7755, 0.6386, 0.2587], ["O", 0.2564, 0.2931, 0.4279], ["O", 0.9954, 0.2786, 0.2768], ["Nb", 0.349, 0.9042, 0.0428], ["O", 0.4977, 0.8704, 0.0121], ["O", 0.2729, 0.8018, 0.4828], ["O", 0.338, 0.557, 0.9454], ["O", 0.2134, 0.8271, 0.0113], ["O", 0.7797, 0.3162, 0.3481], ["B", 0.4795, 0.3772, 0.8739], ["Nb", 0.0174, 0.7196, 0.2295], ["O", 0.3667, 0.0991, 0.4394], ["O", 0.8524, 0.283, 0.549], ["B", 0.7841, 0.4562, 0.8837], ["B", 0.574, 0.2212, 0.9456], ["O", 0.0519, 0.376, 0.0948], ["B", 0.4481, 0.5657, 0.9148], ["B", 0.9902, 0.0205, 0.1882], ["Nb", 0.0188, 0.204, 0.1363], ["O", 0.9913, 0.5766, 0.1761], ["O", 0.0486, 0.8414, 0.5889], ["O", 0.8077, 0.9249, 0.3683], ["O", 0.9164, 0.6558, 0.3635], ["B", 0.3056, 0.453, 0.958], ["O", 0.5059, 0.646, 0.9652], ["O", 0.8721, 0.2947, 0.1008], ["Nb", 0.3472, 0.1883, 0.0152], ["B", 0.3371, 0.4928, 0.5306], ["O", 0.6659, 0.3195, 0.1867], ["O", 0.7998, 0.4642, 0.2376], ["O", 0.4896, 0.1496, 0.9508], ["O", 0.1326, 0.3255, 0.8044], ["B", 0.9563, 0.5854, 0.4333], ["B", 0.7389, 0.9831, 0.4427], ["O", 0.8755, 0.4372, 0.9444], ["B", 0.8416, 0.903, 0.2571], ["B", 0.7124, 0.0124, 0.1317], ["O", 0.7041, 0.1251, 0.168], ["O", 0.181, 0.6637, 0.6621], ["O", 0.4221, 0.4132, 0.5099], ["O", 0.373, 0.3585, 0.9191], ["O", 0.306, 0.8715, 0.6614], ["O", 0.6686, 0.7735, 0.0198], ["O", 0.6599, 0.2225, 0.0121], ["O", 0.1181, 0.7496, 0.3575], ["B", 0.1445, 0.7786, 0.0783], ["B", 0.1625, 0.2367, 0.4439], ["O", 0.705, 0.5354, 0.9187], ["O", 0.6198, 0.4487, 0.3285], ["O", 0.122, 0.5089, 0.7482], ["O", 0.4972, 0.4801, 0.8435], ["O", 0.4043, 0.4909, 0.2873], ["B", 0.6818, 0.2174, 0.1203], ["O", 0.764, 0.1587, 0.6972], ["B", 0.2659, 0.0588, 0.4096], ["B", 0.162, 0.3649, 0.0688], ["O", 0.6428, 0.6848, 0.2074], ["B", 0.0795, 0.406, 0.749], ["O", 0.181, 0.7382, 0.1753], ["B", 0.4009, 0.5869, 0.3742], ["O", 0.6192, 0.0406, 0.6463], ["O", 0.0925, 0.0675, 0.1816], ["O", 0.7734, 0.3909, 0.7875], ["O", 0.3437, 0.939, 0.8858], ["Nb", 0.1322, 0.7315, 0.5371], ["O", 0.0413, 0.6079, 0.4964], ["O", 0.9149, 0.0884, 0.1405], ["Nb", 0.0987, 0.1789, 0.8348], ["O", 0.3203, 0.5725, 0.4623], ["O", 0.4805, 0.2722, 0.3076], ["O", 0.7688, 0.9379, 0.1818], ["O", 0.4345, 0.9028, 0.5189], ["Nb", 0.9177, 0.3289, 0.4183], ["O", 0.6498, 0.9759, 0.0454], ["O", 0.5598, 0.4997, 0.1081], ["B", 0.3408, 0.8584, 0.5531], ["O", 0.5643, 0.3015, 0.8742], ["O", 0.0485, 0.1686, 0.9744], ["B", 0.7229, 0.3822, 0.2803], ["O", 0.1539, 0.0497, 0.7452], ["O", 0.3627, 0.6822, 0.3164], ["O", 0.784, 0.0344, 0.5354], ["Nb", 0.2679, 0.8, 0.3066], ["O", 0.7943, 0.5817, 0.0977], ["O", 0.4227, 0.3048, 0.1082], ["Nb", 0.3034, 0.0012, 0.7628], ["O", 0.984, 0.3818, 0.7013], ["O", 0.331, 0.0614, 0.0876]]}, "run_times": ["r²SCAN and HSE06 on the channel's crystal in our DFT code (8 atoms): 8 s on 16 vCPUs (Intel Xeon).", "melt, quench and vibrations of the glass with PET-MAD, 6 runs (116 atoms): 2,376 to 4,167 s each on 4 vCPUs (AMD EPYC).", "r²SCAN relaxation of the glass in our DFT code, 6 runs (116 atoms): 283 to 1,138 s each on 16 vCPUs (AMD EPYC, Intel Xeon).", "levels of the glass in our DFT code, once with HSE06 and twice with dielectric-dependent PBE0, 6 runs (116 atoms): 295 to 1,042 s each on 16 vCPUs (AMD EPYC, Intel Xeon).", "melt and quench of the insulator on the channel with PET-MAD, 10 runs (290 atoms): 1,034 to 2,126 s each on 16 vCPUs (AMD EPYC, Intel Xeon).", "r²SCAN relaxation of the stack in our DFT code, 10 runs (386 atoms): 298 to 836 s each on 16 vCPUs (AMD EPYC, Intel Xeon)."]}